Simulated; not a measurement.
{"formula": "CaSc2O4", "space_group": "Cmcm", "property": "infrared spectrum", "method": {"name": "r²SCAN, from the harmonic vibrations at Γ and the Born charges", "program": "dft", "known_error": "In our tests of r²SCAN on 200 measured infrared and Raman lines of 41 crystals, half of the frequencies were within 1.6% and nine in ten within 7%, soft ones worst, but no intensity was compared with a measurement."}, "notes": ["By symmetry, the optical modes are 6Ag + 4B1g + 2B2g + 6B3g, seen in Raman spectra alone; 7B1u + 7B2u + 4B3u, seen in infrared spectra alone; and 3Au, seen in neither.", "Only a few kinds of bond are examined in naming a mode's motion, so it may also stretch others.", "The lines are at their harmonic, transverse frequencies. Stability away from Γ wasn't calculated. Intensities are areas, averaged over directions and for a mole of the formula as it's written. A relative one has the largest as 100, and is null where symmetry forbids the line. Brackets give the direction of the field that is absorbed. Only the main shares of the kinetic energy are given.", "The remaining notes are on the crystal's structure and ground state.", "The gap in r²SCAN is typically 20 to 30% too narrow, by our tests."], "values": {"infrared_active_lines": 18, "strongest_line_cm-1": 293, "its_intensity_km_per_mol": 2307, "total_intensity_km_per_mol": 7145, "highest_polar_longitudinal_frequency_cm-1": 714, "lines": [{"frequency_cm-1": 89, "symmetry": "Au", "relative_intensity": null, "raman_active": false, "kinetic_energy": "Sc 76%, O 24%"}, {"frequency_cm-1": 96, "symmetry": "B1u (∥ c)", "relative_intensity": 3, "raman_active": false, "kinetic_energy": "O 44%, Sc 39%, Ca 18%"}, {"frequency_cm-1": 144, "symmetry": "B1g", "relative_intensity": null, "raman_active": true, "kinetic_energy": "Ca 63%, Sc 20%, O 16%"}, {"frequency_cm-1": 166, "symmetry": "B3u (∥ a)", "relative_intensity": 3, "raman_active": false, "kinetic_energy": "Ca 57%, Sc 34%"}, {"frequency_cm-1": 166, "symmetry": "B2g", "relative_intensity": null, "raman_active": true, "kinetic_energy": "Sc 97%"}, {"frequency_cm-1": 174, "symmetry": "B1g", "relative_intensity": null, "raman_active": true, "kinetic_energy": "Sc 77%, Ca 21%"}, {"frequency_cm-1": 188, "symmetry": "Ag", "relative_intensity": null, "raman_active": true, "kinetic_energy": "Ca 66%, Sc 18%, O 16%"}, {"frequency_cm-1": 206, "symmetry": "B1u (∥ c)", "relative_intensity": 14, "raman_active": false, "kinetic_energy": "Ca 46%, O 27%, Sc 27%"}, {"frequency_cm-1": 210, "symmetry": "B3g", "relative_intensity": null, "raman_active": true, "kinetic_energy": "Ca 90%"}, {"frequency_cm-1": 211, "symmetry": "B2u (∥ b)", "relative_intensity": 5, "raman_active": false, "kinetic_energy": "O 51%, Sc 41%"}, {"frequency_cm-1": 252, "symmetry": "B3g", "relative_intensity": null, "raman_active": true, "kinetic_energy": "Sc 81%"}, {"frequency_cm-1": 257, "symmetry": "B2u (∥ b)", "relative_intensity": 8, "raman_active": false, "kinetic_energy": "O 39%, Ca 38%, Sc 23%"}, {"frequency_cm-1": 292, "symmetry": "Au", "relative_intensity": null, "raman_active": false, "kinetic_energy": "O 79%, Sc 21%", "motion": "stretches Sc–O"}, {"frequency_cm-1": 293, "symmetry": "B3u (∥ a)", "relative_intensity": 100, "raman_active": false, "kinetic_energy": "O 70%, Sc 16%", "motion": "stretches Sc–O"}, {"frequency_cm-1": 307, "symmetry": "B1u (∥ c)", "relative_intensity": 2, "raman_active": false, "kinetic_energy": "O 55%, Sc 38%", "motion": "stretches Sc–O"}, {"frequency_cm-1": 329, "symmetry": "Ag", "relative_intensity": null, "raman_active": true, "kinetic_energy": "Sc 90%"}, {"frequency_cm-1": 336, "symmetry": "B1g", "relative_intensity": null, "raman_active": true, "kinetic_energy": "O 84%, Ca 16%"}, {"frequency_cm-1": 339, "symmetry": "B2u (∥ b)", "relative_intensity": 74, "raman_active": false, "kinetic_energy": "O 78%, Sc 16%", "motion": "stretches Sc–O"}, {"frequency_cm-1": 343, "symmetry": "B3u (∥ a)", "relative_intensity": 0, "raman_active": false, "kinetic_energy": "O 91%"}, {"frequency_cm-1": 353, "symmetry": "B2u (∥ b)", "relative_intensity": 12, "raman_active": false, "kinetic_energy": "O 39%, Sc 34%, Ca 27%"}, {"frequency_cm-1": 358, "symmetry": "B1u (∥ c)", "relative_intensity": 12, "raman_active": false, "kinetic_energy": "O 94%", "motion": "stretches Sc–O"}, {"frequency_cm-1": 361, "symmetry": "Ag", "relative_intensity": null, "raman_active": true, "kinetic_energy": "O 63%, Ca 25%"}, {"frequency_cm-1": 364, "symmetry": "B3g", "relative_intensity": null, "raman_active": true, "kinetic_energy": "O 53%, Sc 47%"}, {"frequency_cm-1": 383, "symmetry": "Au", "relative_intensity": null, "raman_active": false, "kinetic_energy": "O 97%", "motion": "stretches Sc–O"}, {"frequency_cm-1": 386, "symmetry": "B3u (∥ a)", "relative_intensity": 8, "raman_active": false, "kinetic_energy": "O 97%", "motion": "stretches Sc–O"}, {"frequency_cm-1": 398, "symmetry": "B1u (∥ c)", "relative_intensity": 54, "raman_active": false, "kinetic_energy": "O 52%, Sc 45%", "motion": "stretches Sc–O"}, {"frequency_cm-1": 404, "symmetry": "B2g", "relative_intensity": null, "raman_active": true, "kinetic_energy": "O 97%", "motion": "stretches Sc–O"}, {"frequency_cm-1": 409, "symmetry": "B1g", "relative_intensity": null, "raman_active": true, "kinetic_energy": "O 97%", "motion": "stretches Sc–O"}, {"frequency_cm-1": 430, "symmetry": "B3g", "relative_intensity": null, "raman_active": true, "kinetic_energy": "O 62%, Sc 38%"}, {"frequency_cm-1": 441, "symmetry": "B2u (∥ b)", "relative_intensity": 3, "raman_active": false, "kinetic_energy": "O 98%"}, {"frequency_cm-1": 455, "symmetry": "B3g", "relative_intensity": null, "raman_active": true, "kinetic_energy": "O 85%, Sc 15%", "motion": "stretches Sc–O"}, {"frequency_cm-1": 456, "symmetry": "Ag", "relative_intensity": null, "raman_active": true, "kinetic_energy": "O 77%, Sc 19%"}, {"frequency_cm-1": 474, "symmetry": "Ag", "relative_intensity": null, "raman_active": true, "kinetic_energy": "Sc 56%, O 41%"}, {"frequency_cm-1": 480, "symmetry": "B1u (∥ c)", "relative_intensity": 7, "raman_active": false, "kinetic_energy": "O 96%", "motion": "stretches Sc–O"}, {"frequency_cm-1": 543, "symmetry": "Ag", "relative_intensity": null, "raman_active": true, "kinetic_energy": "O 94%"}, {"frequency_cm-1": 572, "symmetry": "B2u (∥ b)", "relative_intensity": 0, "raman_active": false, "kinetic_energy": "O 94%"}, {"frequency_cm-1": 609, "symmetry": "B1u (∥ c)", "relative_intensity": 5, "raman_active": false, "kinetic_energy": "O 100%", "motion": "stretches Sc–O"}, {"frequency_cm-1": 621, "symmetry": "B2u (∥ b)", "relative_intensity": 0, "raman_active": false, "kinetic_energy": "O 68%, Sc 32%", "motion": "stretches Sc–O"}, {"frequency_cm-1": 681, "symmetry": "B3g", "relative_intensity": null, "raman_active": true, "kinetic_energy": "O 85%", "motion": "stretches Sc–O"}]}, "structure": {"cell": {"a": 3.111, "b": 10.277, "c": 10.363}, "sites": [["Ca", "4c", 0, 0.1121, 0.25], ["Sc", "8f", 0, 0.3663, 0.0724], ["O", "4a", 0, 0, 0], ["O", "4c", 0, 0.4505, 0.25], ["O", "8f", 0, 0.2657, 0.61]], "relaxed_in": "r²SCAN", "starting_structure": "a calculated one from the Alexandria database"}, "ground_state": {"method": "r²SCAN", "program": "dft", "energy_above_hull_meV_per_atom": 16, "magnetic_order": "none"}, "notes_on_the_results": {"notes": ["The Born charges, as means over directions and each element's atoms, are 2.48 for Ca, 3.78 for Sc and −2.51 for O. A line's dipole needn't follow from the mean Born charges, since their principal values run from −3.51 to −1.60 for O.", "The remaining notes are on the crystal's structure and ground state.", "The crystal lies 16 meV per atom above another structure of this formula, a measured one (COD 1528585) in space group Pnma."]}, "run_times": {"this_property": ["r²SCAN DFPT Γ-point phonons, permittivity and Born charges with their ground state (14 atoms, 80 k-points, further k-points of its own for the field's response): 26 s on 16 vCPUs (AMD EPYC)."]}}